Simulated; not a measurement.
{"formula": "YRuGe2", "space_group": "Immm", "property": "optical response and colour of a metal", "method": {"name": "r²SCAN", "program": "dft", "known_error": "In our tests on 21 metals, its reflectance near 633 nm missed the measured one by 4 percentage points in the median, but by 19 to 28 in copper, TiN and AuAl₂, and in an earlier test by 38 in VN."}, "notes": ["The spectrum is that of independent particles, without local fields or spin–orbit coupling. The free electrons' damping isn't calculated, but taken as 0.1 eV. The transitions between bands are smeared by 0.1 eV, and their lifetimes, which would smooth peaks and dips, are left out.", "A reflectance is a flat surface's at normal incidence, and the colour is that of its mirror reflection in daylight. They and ε are means over polarisations. The film is free-standing and has that mean ε, and the sunlight is AM1.5G. The sphere is far smaller than the wavelength, and a value for a range is a mean over photon energy. The dip is the lowest clear local minimum from 390 to 750 nm, and its place is only rough.", "The lowest plasmon is taken as the first energy at which ε₁ rises through zero with an ε₂ under 2, or under 5 if that zero is sharp. The strongest peak of energy loss can lie far higher. Over 8 eV ε₁ often grazes zero, so the plasmon can be many eV wide, and another zero could have counted. Its energy hasn't been tested against measurement."], "values": {"unscreened_plasma_energy_of_free_electrons_eV": 3.36, "least_unscreened_plasma_energy_over_polarisations_eV": 2.17, "polarisation_of_plasmon_and_onset": "along a", "lowest_plasmon_eV": 17.52, "interband_onset_eV": null, "reflectance_percent": {"450 nm": 42, "550 nm": 42, "633 nm": 46, "650 nm": 47}, "permittivity_at_633_nm": {"ε1": 1.6, "ε2": 14}, "dip_in_reflectance": {"wavelength_nm": 480, "reflectance_percent": 40}, "interband_ε2": {"0.5 eV": 53, "0.75 eV": 32, "1 eV": 27, "1.25 eV": 23, "1.5 eV": 18, "2 eV": 13, "3 eV": 13, "5 eV": 10}, "colour_CIELAB": {"L*": 71, "a*": 3, "b*": 1, "C*": 3}, "sunlight_absorbed_by_an_opaque_piece_percent": 48, "daylight_through_a_10_nm_film_percent": 33, "width_of_hyperbolic_range_eV": 0.0, "absorption_of_a_small_sphere_in_water_um2_per_um3": {"400 to 700 nm": 15, "700 to 1350 nm": 7.1}, "mean_interband_ε2_from_800_to_2500_nm": 28}, "structure": {"cell": {"a": 4.214, "b": 9.005, "c": 15.943}, "sites": [["Y", "4g", 0, 0.2434, 0], ["Y", "4i", 0, 0, 0.2088], ["Ru", "8l", 0, 0.249, 0.3567], ["Ge", "4i", 0, 0, 0.4194], ["Ge", "4j", 0.5, 0, 0.0781], ["Ge", "8l", 0, 0.3416, 0.2003]], "relaxed_in": "r²SCAN", "starting_structure": "a calculated one from the Alexandria database"}, "ground_state": {"method": "r²SCAN", "program": "dft", "energy_above_hull_meV_per_atom": 58, "magnetic_order": "none"}, "notes_on_the_results": {"notes": ["The free electrons' plasma energy is 3.36 eV (4.4 along a, 3.1 along b and 2.2 along c). The plasmon is given for light polarised along a, where the crystal conducts best. That polarisation's ε₁ first rises through zero at 1.54 eV, but with an ε₂ of 13 that is too damped to count as a plasmon. The lowest zero that is sharp, or has little loss, is the plasmon at 17.52 eV.", "For light polarised along a, the ε₂ of the transitions between bands is already over 1 at 0.3 eV, the lowest energy that is looked at, so no onset is given. A clear window, in which it stays under 1 just above the plasmon, is looked for only where the plasmon lies under 5 eV.", "At 633 nm, by axis, ε is −0.79 + 12i along a, 3.0 + 13i along b and 2.5 + 18i along c. Depending on the polarisation, it reflects 47% along a, 43% along b and 49% along c, a contrast of 7 points by the unrounded values.", "The absorption of a small sphere of it in water has no strong, clear peak between 0.5 and 5 eV, but rises to 47 μm² per μm³ by 5 eV. The sphere's plasmon needs ε₁ near −3.5 and a small ε₂.", "From 3.92 eV to 5.80 eV, ε₁ is negative for one polarisation and positive for another, and that is the widest of several such stretches. But to count as hyperbolic it has to be larger in size than ε₂ in both, and no such range is 0.05 eV wide. Within that stretch it comes nearest at 4.79 eV, where ε is 1.9 + 11i along a, −1.9 + 11i along b and −0.24 + 9.2i along c."]}, "run_times": {"this_property": ["r²SCAN single point with independent-particle optics (16 atoms, 225 k-points, 241 bands, k·p interpolation between the k-points): 69 s on 16 vCPUs (Intel Xeon)."]}}